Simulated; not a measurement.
{"formula": "InGa3P4", "space_group": "P-43m", "property": "vacancy", "of": {"defect": "In vacancy", "charge": 0}, "method": {"name": "r²SCAN supercell, relaxed in a fixed cell", "program": "dft", "known_error": "In 25 pure metals the vacancy's energy was 0.3 eV from the measured one on average and up to 1.1 eV off, and five vacancies other than O's in compounds with a gap were 0.2 to 1.1 eV too low; no alloy or metallic compound was checked, and of magnetic compounds only two oxides, whose O vacancies were 0.3 and 0.9 eV too high."}, "notes": ["It is in a supercell of 64 atoms that repeats every 11.1 Å.", "In the compound the chemical potential of In is at most its element's, and wherever it is lower, the vacancy costs less by as much.", "This functional tends to spread holes that may really be localised, with a distortion and a deep level, and no starting structure was made to localise a single one.", "Only the neutral defect was calculated, though in a crystal with a gap a charged one may cost less.", "The remaining notes are on the crystal's structure and ground state.", "The gap in r²SCAN is typically 20 to 30% too narrow, by our tests."], "caution": "Some of these results are doubtful; see the notes after them.", "structure": {"cell": {"a": 5.566}, "sites": [["In", "1a", 0, 0, 0], ["Ga", "3c", 0, 0.5, 0.5], ["P", "4e", 0.2602, 0.2602, 0.2602]], "relaxed_in": "r²SCAN", "starting_structure": "an ordered model of a disordered alloy, made by putting other elements into a structure from the Materials Project or the Crystallography Open Database and relaxing it with the learned potential PET-OMat"}, "values": {"formation_energy_with_its_atom_put_in_its_element_eV": 4.43, "the_same_with_no_atom_moved_eV": 4.72, "element_as": "tetragonal In (space group I4/mmm)", "change_of_net_moment_muB": null}, "ground_state": {"method": "r²SCAN", "program": "dft", "energy_above_hull_meV_per_atom": 25, "magnetic_order": "none"}, "notes_on_the_results": {"notes": ["The energy with no atom moved is rough, since it adds the gain by relaxing as found on the relaxation's coarser k-points.", "Relaxing moves the nearest atoms: 4 P by 0.24 Å inwards.", "It has a moment of 2.38 μB. This cell's electrons don't divide between the spins in whole numbers, as a lone defect's would, so its moment is unsure. The crystal's gap in r²SCAN is 1.60 eV, and the vacancy leaves 3.0 holes in the valence band or near it. Electrons or holes crowd the band of so small a cell, and an estimate of that, 0.03 eV, has been taken off the energy.", "The final run's finer k-points raised the vacancy's energy by 0.22 eV, which is included. A learned potential (PET-OMat) gave DFT its first guess, and found no other low minimum by pushing the atoms around this vacancy. A further starting structure for DFT had a new bond between two of the vacancy's anions. That gave no clearly lower form."]}, "run_times": {"this_property": ["The learned potential PET-OMat, relaxations of a supercell with a vacancy (63 atoms, 1 defect position): 30 s on 16 vCPUs (Intel Xeon).", "r²SCAN relaxation in a fixed cell, 5 runs (4 k-points): from 11 s (63 atoms, 5 steps) to 33 s (63 atoms, 8 steps) on 16 vCPUs (AMD EPYC), summing to 1.9 min.", "r²SCAN single point, 5 runs: from 6 s (8 atoms, 32 k-points) to 39 s (63 atoms, 4 k-points, spin-polarised) on 4 vCPUs (AMD EPYC), summing to 2.0 min.", "r²SCAN single point, 7 runs (63 atoms, spin-polarised): from 24 s to 84 s (both of those: 4 k-points) on 16 vCPUs, summing to 4.8 min.", "Together these used 2.0 vCPU-hours.", "Its runs, timed or not, include those on the perfect crystal, but not any shared ones behind its element's energy."]}}